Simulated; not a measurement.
{"formula": "Eu2Cu(SO4)2(TeO3)2", "space_group": "P-1", "property": "magnetic ordering temperature, exchange couplings and magnons", "method": {"name": "r²SCAN+U (U = 3 eV on Cu and 5.4 eV on Eu) linear response, with a classical Monte Carlo", "program": "The DFT code and UppASD 6.0.2", "known_error": "Our tests had too few crystals with such spins to give its error."}, "notes": ["These values belong to the calculated collinear order, which may well not be the real one, and another order would have others.", "The spins are turned slightly, with all the electrons free to relax, and the energy is mapped on E = −Σ J e·e over pairs of unit vectors, so a positive J favours parallel spins.", "The response is on a k-mesh of 84 points, with 222 empty bands and a smearing of 0.05 eV.", "The Curie–Weiss temperature is much rougher than an ordering temperature, and can have the wrong sign where couplings compete.", "With a U the couplings and magnons may still be too strong. Classical spins order too low, which can hide that in the temperature.", "On Cu, r²SCAN's magnons are probably too high, as Sr₂CuO₂Cl₂'s are by over half.", "The values leave out spin–orbit coupling.", "The remaining notes are on the crystal's structure and ground state.", "r²SCAN puts Eu's filled 4f levels too high, which narrows the gap of a compound of divalent Eu or closes it, and its volume can be 5% too small. It also binds trivalent Eu too weakly, by about 0.6 eV for each Eu atom beyond its usual error, in our test against measurement.", "Beside the open 4f shell of trivalent Ce, Eu or Yb, the gap in r²SCAN+U usually opens at the 4f levels, and was 4 to 8 times too narrow in our tests on five oxides.", "r²SCAN+U can choose the wrong magnetic order, or give one to a crystal that really has none."], "caution": "Some of these results are doubtful; see the notes after them.", "values": {"curie_temperature_K": null}, "structure": {"cell": {"a": 5.213, "b": 7.978, "c": 8.22, "alpha": 61.88, "beta": 74.32, "gamma": 85.3}, "sites": [["Eu", "2i", 0.0668, 0.2518, 0.5174], ["Cu", "1a", 0, 0, 0], ["Te", "2i", 0.4922, 0.7317, 0.1511], ["S", "2i", 0.2567, 0.7467, 0.7543], ["O", "2i", 0.1461, 0.5864, 0.745], ["O", "2i", 0.1376, 0.7472, 0.9367], ["O", "2i", 0.1868, 0.9205, 0.5937], ["O", "2i", 0.2552, 0.9287, 0.153], ["O", "2i", 0.2624, 0.5628, 0.3872], ["O", "2i", 0.2678, 0.1851, 0.7625], ["O", "2i", 0.4519, 0.265, 0.2761]], "relaxed_in": "r²SCAN+U (U = 3 eV on Cu)", "starting_structure": "a measured one from the Crystallography Open Database"}, "ground_state": {"method": "r²SCAN+U", "program": "dft", "energy_above_hull_meV_per_atom": 0, "magnetic_order": "ferromagnetic", "kind_of_order_is_decided_in_this_method": false}, "notes_on_the_results": {"notes": ["None of the figures below is given as a value, since its Eu has the moment of the trivalent ion, whose real orbital moment cancels its spin, so that the real crystal may lack the model's spins on Eu.", "In this calculation it is an insulator. Its spins are Eu 6.00 and Cu 1.00 μB, with what they induce around them.", "The chief couplings in meV, each with the first atom's number of such neighbours: Eu–Cu +0.13 (1 at 3.43 Å), +0.11 (1 at 6.69 Å), +0.09 (1 at 6.86 Å); Eu–Eu −0.08 (1 at 3.85 Å), +0.13 (1 at 4.29 Å); Cu–Cu −0.97 (2 at 5.21 Å).", "All of one atom's couplings add up to: Eu +0.41, Cu −1.26 meV. The model fades them out between 7 and 14 Å, and each sum is of the faded ones, though the chief couplings are given whole.", "Cooled in UppASD, the model ends in a spiral or canted state, 0.50 meV per spin below this order. In that state the Cu–Cu pairs at 5.21 Å that are parallel in this order have a mean cosine of −0.94, and the Eu–Cu pairs at 6.69 Å that are parallel in this order have a mean cosine of −0.38.", "In a classical Monte Carlo (UppASD) the cooled state orders at 0.84 K, against 7.5 K in mean field. That state isn't the collinear order that was calculated. Couplings from small turns may not hold so far from the calculated order, so they suggest only that turning some spins would lower it. Many other orders have almost the same energy, and the order in which the simulated sample began may only be frozen in, so the Monte Carlo's figure is an upper bound. The Curie–Weiss temperature is +0.61 K.", "In our tests this response put near neighbours' couplings up to about 4 meV too far in favour of the order that it started from. With couplings as weak as these, that can decide whether the order is stable, and raise its temperature and its magnons' energies and speeds.", "With the same couplings, quantum spins that all had one S would have mean-field and Curie–Weiss temperatures (S + 1)/S times as large as these classical ones. But the model's moments differ in size, and if the real spins do too, no such factor holds.", "The remaining notes are on the crystal's structure and ground state.", "Its Eu has a moment of about 6 μB, which marks it as trivalent, or nearly so. The real trivalent ion has no moment in its ground state, since its orbital moment, which is left out here, cancels its spin. r²SCAN+U also puts its one empty majority-spin 4f level at or just above the Fermi level, which closes any real gap or makes it far too narrow.", "The magnetic order is undecided, since the lowest states are too close to rank with confidence."]}, "run_times": {"this_property": ["r²SCAN+U single point (21 atoms, 60 k-points, spin-polarised, light settings): 16 s on 16 vCPUs (AMD EPYC).", "r²SCAN+U single point with exchange couplings (21 atoms, 84 k-points, spin-polarised): 17 min on 16 vCPUs (AMD EPYC).", "UppASD, classical Heisenberg Monte Carlo temperature scan with the model's ground state (3 spins and 179 couplings per cell, supercells of some thousands of spins): 2.0 min on 16 vCPUs (AMD EPYC).", "Together these used 5.1 vCPU-hours."]}}